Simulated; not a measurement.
{"formula": "NiPd3", "space_group": "I4/mmm", "property": "orbital make-up of the electronic states", "method": {"name": "r²SCAN, with Löwdin's projections of the states", "program": "our DFT code", "known_error": "In our tests on 61 crystals, our DFT code and VASP agreed within 0.05 eV on a centre and 1 point on a share nine times in ten, but another choice of orbitals often changes a share by 10 to 60% of itself, and typically moves a centre by 0.1 eV, or by 0.3 for an early metal's d and 0.7 for a metal's p."}, "notes": ["Our DFT code projects the states on free atoms' orbitals, made orthogonal by Löwdin's method, and our own script averages over energy, so counts and shares are approximate.", "A shell's centre is the mean energy of the middle 80% of its filled states, over all its element's atoms, and its marks are the means around their 10% and 90% points. Its count includes its share of the bonds, so a formally empty shell has one too.", "Energies are from the Fermi level, and states are counted down to −12 eV. A shell may have gaps between its marks, so its centre is a mean and needn't be a level. Weight in a distant band can pull a mark far out, and the centre too.", "Densities of states are of both spins, and are converged to about 5%, except beside narrow peaks and in dips. Those at the Fermi level are averaged over about 0.1 eV, so beside a steep edge they take in its tail.", "The rest of the states lies in shells that aren't named, such as most elements' outer s, or in no orbital, as between the atoms. Most metals' empty p shells aren't projected on, so their neighbours' counts and shares take in part of that weight.", "The remaining notes are on the crystal's structure and ground state.", "r²SCAN can give a metal moments that are too large, or that the real one lacks, and can choose the wrong order."], "structure": {"cell": {"a": 3.829, "c": 7.647}, "sites": [["Ni", "2a", 0, 0, 0], ["Pd", "2b", 0, 0, 0.5], ["Pd", "4d", 0, 0.5, 0.25]], "relaxed_in": "r²SCAN", "starting_structure": "a calculated one from the Alexandria database"}, "values": {"filled_shells": {"Ni 3d": {"electrons_per_atom": 8.7, "centre_eV": -2.04, "lower_mark_eV": -4.0, "upper_mark_eV": -0.6}, "Pd 4d": {"electrons_per_atom": 9.3, "centre_eV": -2.87, "lower_mark_eV": -4.9, "upper_mark_eV": -0.7}}, "states_at_the_fermi_level_per_eV_per_atom": 1.07, "mean_states_per_eV_per_atom_in_ranges_from_the_fermi_level": {"−1.5 to 0 eV": 1.71, "−0.3 to 0 eV": 1.09, "0 to 0.3 eV": 1.27, "0 to 1.5 eV": 0.54}, "shares_at_the_fermi_level_percent": {"Pd 4d": 58, "Ni 3d": 35, "the rest": 7}, "states_at_the_fermi_level_per_eV_per_atom_of_its_element": {"Ni 3d": 1.51, "Pd 4d": 0.82}}, "ground_state": {"method": "r²SCAN", "program": "our DFT code", "energy_above_hull_meV_per_atom": 44, "magnetic_order": "ferromagnetic"}, "notes_on_the_results": {"notes": ["Within 1.5 eV of the Fermi level the density of states, per eV and atom and averaged over about 0.1 eV, is highest (2.22) at the lower end of that range. Within 1.5 eV of the Fermi level it is lowest (0.25) at +1.45 eV.", "The remaining notes are on the crystal's structure and ground state.", "The crystal lies 44 meV per atom above another structure of this formula, one built by analogy with a form of NiPdPt₂, in space group P4/mmm."]}, "run_times": {"this_property": ["Our DFT code, r²SCAN single point with density of states (4 atoms, 10×10×10 k-mesh, 19×19×19 k-mesh for the density of states, spin-polarised): 19 s on 16 vCPUs (AMD EPYC)."]}}